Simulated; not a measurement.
{"fragment": "ring-C6", "formula": "C6", "abbreviations": {"ring-C6": "a ring of bare carbon atoms, C6"}, "face": "PtSi(011)", "about": "Part of a survey of atoms and small clusters of C, B, Si and P, some with N or O, which a precursor or co-reactant might leave in the thermal atomic layer deposition of PtSi on itself. The slab was cut from the crystal at rev-vdW-DF2's lattice (a = 5.657, b = 3.626, c = 5.967 Å), and is 8.2 Å thick, with its lowest 50% of atoms held and Si outermost. In rev-vdW-DF2 it had the lowest surface energy of 37 endings of 9 low-index faces that aren't polar, each in its smallest cell, at chemical potentials midway between those of the film's equilibria with its two neighbouring solids. In rev-vdW-DF2's tests of this slab with Cl, CO and an adatom, a finer k-mesh than the energies' moved an energy of adsorption by up to 0.02 eV (1.4%), and more held layers by 0.11 eV (9.7%), where the percentages are of those energies' mean size.", "method": "Plane-wave PAW DFT. rev-vdW-DF2 made the structures and vibrations, from starts that learned potentials proposed, and r²SCAN+rVV10, optB88-vdW and RPBE are single points on those structures. optB88-vdW is close kin to rev-vdW-DF2, so their agreement shows little, and RPBE has no dispersion, so it binds large fragments too weakly. A star marks what is adsorbed. Each fragment is alone in its cell on a clean face, where a film that grows is crowded and rough. Energies are electronic, with no zero-point energy unless they say so. The slab is Pt48Si48, with its lowest 48 atoms held, in a cell of 1.58 nm² by 22.5 Å, with a dipole correction. Its k-mesh is 2×2 shifted for structures and 2×2 shifted for energies, which are extrapolated from a Gaussian smearing of 0.2 eV. Each energy had a search for lower electronic states. rev-vdW-DF2's also tested for a magnet, and the other methods have spin only where it found one. Free molecules and solids were relaxed in rev-vdW-DF2 too, in cells and meshes of their own, and each method has one cutoff for them and the slab. Atoms count as bonded within 1.22 times the sum of their covalent radii plus 0.1 Å, and hollows of different stacking aren't told apart. Wavenumbers are with the slab held still, so by the reduced mass the stretch of a bond to one of its atoms is too low, by up to about half where that atom is much the lighter.", "search": "The learned potential PET-MAD relaxed 112 starts, which were made by docking it at random sites. It then tried 96 changes to the lowest. Another learned potential relaxed 144 more starts. DFT relaxed 5 of the proposed structures.", "known_errors": ["Against 9 binding energies of H, O and small molecules on Ru, Rh and Ir, derived from measurements, the mean absolute error was 0.33 eV (29% of the mean size) in rev-vdW-DF2, 0.49 (43%) in r²SCAN+rVV10, 0.33 (29%) in optB88-vdW and 0.29 (25%) in RPBE. In rev-vdW-DF2, all of them were too strong. RPBE's error is mostly that of NH₃ and two alkanes, which it binds too weakly or not at all. In rev-vdW-DF2, 7 differences between them of over 0.2 eV (0.61 on average) were 25% off, and 100% had the right sign. So rev-vdW-DF2 missed our pass mark (0.2 eV and 25%, with differences under 50% off and 85% right in sign). Trends between faces are barely tested. No measured case had a halogen, a precursor or a large ligand, or was on Mo or a compound.", "No measured case had B, Si, P, a bare cluster or a C–C scission, and the error in an energy of formation grows with each atom.", "A random 75 early fragments were searched again, about three times as hard and from another seed. In rev-vdW-DF2 that found a state over 0.1 eV lower (3% of a mean formation energy) in 6 of them, by at most 0.8 eV. The larger ones among them had had about 50 to 65 starts on PET-MAD, where later ones have 112."], "first_starts_that_became_something_else_on_PET-MAD": {"[C]1[C][C]2[C][C]2[C]1*": 17}, "formation_energy_eV": {"reaction": "6 CH4(g) → ring-C6* + 12 H2(g)", "rev-vdW-DF2": 12.93, "r²SCAN+rVV10": 14.18, "optB88-vdW": 12.87, "RPBE": 14.56, "range": "1.69 eV, 12% of their mean size (1.31 eV without RPBE)", "signs": "agree"}, "formation_energy_per_atom_eV": {"rev-vdW-DF2": 2.15, "r²SCAN+rVV10": 2.36, "optB88-vdW": 2.15, "RPBE": 2.43}, "in_rev-vdW-DF2": {"bonded": "C to 1 Pt and 1 Si; C to 1 Si (×2); C to 1 Pt", "bonds_to_the_slab_Å": {"C1–Si(s)": [1.93], "C1–Pt(s)": [2.39], "C2–Si(s)": [1.94], "C5–Si(s)": [1.94], "C6–Pt(s)": [2.2]}, "own_bonds_Å": {"C1–C2": 1.49, "C2–C3": 1.37, "C3–C4": 1.27, "C4–C5": 1.39, "C1–C6": 1.44, "C5–C6": 1.47}, "bader_charge_e": -2.12, "bader_charges_e": {"C1": -0.62, "C2": -0.56, "C3": -0.09, "C4": -0.14, "C5": -0.56, "C6": -0.15}, "work_function_eV": {"clean": 5.07, "with_it": 5.06}, "d_band_centre_of_the_bonded_atoms_when_clean_eV": -3.4, "largest_move_of_a_slab_atom_Å": 0.24, "poses_and_their_eV_above_it_on_the_structures_mesh": [["C to 1 Pt and 1 Si; C to 1 Si (×2); C to 1 Pt", 0.0], ["C to 1 Si (×2); C to 1 Pt; C to 1 Pt and 1 Si", 0.03], ["C to 1 Si (×3); C to 1 Pt; C to 1 Pt and 1 Si", 0.07], ["C to 1 Si (×3); C to 1 Pt (×2); C to 1 Pt and 1 Si", 0.37], ["C to 1 Pt (×3); C to 1 Si (×2); C to 1 Pt and 1 Si", 0.53]], "structure_Å": "C1 0.00 0.00 0.96; C2 -0.89 -1.15 1.31; C3 -1.98 -0.61 1.94; C4 -2.42 0.58 1.82; C5 -1.86 1.68 1.17; C6 -0.47 1.36 0.86; Pt(s) -0.54 -0.39 -1.33; Si(s) 1.66 -0.22 0.00; Si(s) -0.70 -2.60 0.04; Si(s) -2.92 2.78 -0.02; Pt(s) 0.80 2.13 -0.77"}, "run_times": ["a search for a fragment's poses with the learned potential PET-MAD (102 atoms): 601 s on 16 vCPUs (AMD EPYC).", "relaxations with a learned potential, and not DFT (102 atoms): 16 s on one shared H100.", "rev-vdW-DF2 relaxation of a slab, 6 runs (96 to 102 atoms): 43 to 357 s each on 16 vCPUs (AMD EPYC, Intel Xeon).", "rev-vdW-DF2 single point on a slab, with a search for lower electronic states, 3 runs (96 to 102 atoms): 43 to 395 s each on 16 vCPUs (AMD EPYC).", "r²SCAN+rVV10 single point on a slab, with a search for lower electronic states, 2 runs (96 to 102 atoms): 204 to 502 s each on 16 vCPUs (AMD EPYC, Intel Xeon).", "optB88-vdW single point on a slab, with a search for lower electronic states, 2 runs (96 to 102 atoms): 37 to 54 s each on 16 vCPUs (AMD EPYC).", "RPBE single point on a slab, with a search for lower electronic states, 2 runs (96 to 102 atoms): 31 to 36 s each on 16 vCPUs (AMD EPYC).", "rev-vdW-DF2 force constants of an adsorbate by finite differences in the DFT code (102 atoms): 769 s on 16 vCPUs (AMD EPYC)."]}